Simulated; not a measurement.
{"formula": "LiCuO", "space_group": "I4/mmm", "property": "point defect", "of": {"defect": "Mg on Cu's site"}, "method": {"name": "r²SCAN supercell at one k-point, searched from several starting structures in PBEsol, corrected for its size, and set against HSE06's band edges", "program": "VASP 6.6.1, with our DFT code for the band edges and the permittivity, and pydefect 0.10.1 for the correction"}, "notes": ["Charges from +1 to −1 were calculated, in a supercell of 96 atoms whose images lie 11.4 Å apart. There, at one mean-value k-point, away from Γ, VASP relaxed nine defect structures with PBEsol, and then, with r²SCAN, the best at each charge that the defect held. A relaxation stops, often at its first step in the second functional, once it is predicted to gain under 4 meV more in the first or 8 meV in the second, and that gain is counted. One that runs out of steps may have up to 50 meV left. The size correction (after Kumagai and Oba) uses a static permittivity of 6.4 to 8.6 by axis.", "O₂ is taken as no richer than at 1000 K and 1 bar, and all else is at 0 K.", "Only the nearest neighbours are listed, so longer bonds may be left out.", "The remaining notes are on the crystal's structure and ground state.", "r²SCAN puts Cu's and Ag's filled d levels too high, so such a compound's gap is typically 0.8 to 1.5 eV too narrow, and can close."], "structure": {"cell": {"a": 8.394, "c": 3.824}, "sites": [["Li", "8i", 0.3518, 0, 0], ["Cu", "8h", 0.3412, 0.3412, 0], ["O", "8j", 0.1904, 0.5, 0]], "relaxed_in": "r²SCAN", "starting_structure": "a measured one from the Crystallography Open Database"}, "values": {"host_band_gap_eV": 2.29, "stable_charges": [1, 0], "transition_levels": [{"charges": "+1/0", "above_valence_band_eV": 1.83, "below_conduction_band_eV": 0.46}], "formation_energy_with_fermi_level_at_valence_band_top_eV": {"+1": 1.67, "0": 3.5, "-1": 6.0}, "formation_energy_with_fermi_level_in_mid_gap_eV": 2.82, "growth_for_these_energies": {"favours_the_defect": "most", "chemical_potentials_from_elements_at_0_K_eV": {"Mg": -4.08, "Cu": 0.0}, "in_equilibrium_with": ["elemental Cu", "solid Li₂O from the Materials Project", "solid MgO from the Materials Project"]}, "unpaired_electrons": {"+1": 0, "0": 1}, "capture_of_a_carrier": {"charge_before": 0, "captures": "hole", "zero_phonon_line_eV": 1.83, "relaxation_energy_eV": 0.21, "mean_phonon_energy_meV": 60, "huang_rhys_factor": 3.4, "classical_barrier_to_nonradiative_capture_eV": 3.22, "emission_peak_if_radiative_eV": 1.63, "emission_width_at_300_K_eV": 0.29}}, "ground_state": {"method": "r²SCAN", "program": "our DFT code", "energy_above_hull_meV_per_atom": 0, "magnetic_order": "none"}, "notes_on_the_results": {"notes": ["Aligned by the mean electrostatic potential, HSE06's valence-band top lies 0.66 eV below r²SCAN's, and its conduction-band bottom 0.11 eV above r²SCAN's, whose gap is 1.52 eV with the supercell's settings. Unless it is said below, a deep level stays put while those edges move, so its depth changes by that edge's shift.", "No negative state was found to be stable in the gap (though the crossing (0/−1) lies only 0.21 eV inside the conduction band).", "At a charge of +1, it has 2 O at 1.89 Å, where Cu had 2 O at 1.84 Å. At a charge of 0, with one unpaired electron and 58% of the atoms' spin on four Cu, one Mg and two O, it has 2 O at 1.92 Å, where Cu had 2 O at 1.84 Å.", "At a charge of 0 the defect can capture a hole from the valence-band top, which frees 1.83 eV. The atoms then move, by 1.1 amu^½ Å in mass-weighted distance, and give 0.21 eV to phonons, so the emission peaks at 1.63 eV. Of that relaxation, 0.10 eV is the correction for the cell's size, mostly for the ions' polarisation beyond it. The motion and its forces are only those within the cell. By the forces that set off that motion, the phonons' mean energy is 60 meV, and so the Huang–Rhys factor is 3.4. That makes the band 0.26 eV wide at half its height in the cold, and 0.29 eV at 300 K. The two states' parabolas cross 3.2 eV up, which is the classical barrier to capture without light. Any error in HSE06's gap passes into these energies. Stiff modes rule the phonons' mean energy, so the Huang–Rhys factor is a lower bound. In our tests in GaN, this method's emission peaks were 0.15 to 0.9 eV too low."], "on_the_method": {"known_error": "Twenty donors' levels were 0.15 eV from measured ones on average, but the seven deeper than 0.1 eV were 0.4 off and the worst 1.4; formation energies were 0.5 eV off for Schottky and Frenkel pairs, nearly all in halides, and a like calculation of neutral oxygen vacancies was 0.8 eV off."}}, "run_times": {"this_property": ["Our DFT code, r²SCAN single point (12 atoms, 81 k-points): 9 s on 4 vCPUs (AMD EPYC).", "Our DFT code, HSE06 single point with band energies (12 atoms, 192 k-points, bands at 2 k-points): 51 s on 16 vCPUs (AMD EPYC).", "Our DFT code, r²SCAN single point with band energies (12 atoms, 192 k-points, bands at 4 k-points): 8 s on 4 vCPUs (AMD EPYC).", "Our DFT code, r²SCAN DFPT Γ-point phonons, permittivity and Born charges with their ground state (12 atoms, 160 k-points, further k-points of its own for the field's response): 24 s on 16 vCPUs (AMD EPYC).", "pydefect, finite-size charge corrections, 11 runs: 2 to 3 s each on 4 vCPUs, summing to 28 s.", "Its runs, timed or not, include those on the perfect crystal, and any on an element, but not those behind its hull of competing phases."]}}